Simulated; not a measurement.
{"formula": "SiP2", "space_group": "Pa-3", "property": "relaxed structure and formation energy", "method": {"name": "r²SCAN", "program": "dft", "known_error": "On compounds other than oxides and halides in our tests, it missed measured formation enthalpies by 0.06 eV per atom and volumes by 1.6% on average. Its competing phases and elements may have used one too. Put on one zero, their energies agreed within 0.13 meV per atom in nine of ten, but about one magnetic run in fifty ended in another state."}, "notes": ["A learned potential took the relaxation's first steps, and DFT finished it. No distortion of lower symmetry was looked for, except any that an order of spins or orbitals brings, so the crystal may be unstable against one.", "The hull is built from a list of measured and predicted phases of these elements, in the same method. Most of those were relaxed by a learned potential and then loosely by DFT, which in a few left the potential's cell as it was.", "The states at the Fermi level are averaged over about 0.1 eV.", "The formation energy is relative to diamond Si and black P (measured enthalpies usually start from red P or else from white P, which lies higher).", "A real form can lie above another if it is made at high pressure or temperature. DFT can also misrank two forms, as r²SCAN puts rutile above anatase, and hcp Co above bcc."], "structure": {"cell": {"a": 5.725}, "sites": [["Si", "4a", 0, 0, 0], ["P", "8c", 0.3914, 0.3914, 0.3914]], "relaxed_in": "r²SCAN", "before_relaxation": {"source": "a measured one from the Crystallography Open Database", "space_group": "Pa-3", "cell": {"a": 5.691}, "sites": [["Si", "4a", 0, 0, 0], ["P", "8c", 0.3906, 0.3906, 0.3906]]}}, "values": {"formation_energy_eV_per_atom": -0.144, "energy_above_hull_meV_per_atom": 14, "cohesive_energy_eV_per_atom": 3.96, "band_gap_eV": 0.0, "states_at_fermi_level_per_eV_per_atom": 0.12, "unenhanced_sommerfeld_coefficient_mJ_per_K2_per_mol_of_atoms": 0.28, "density_g_per_cm3": 3.19, "volume_Å3_per_atom": 15.64, "magnetic_order": "none", "dimensions_of_bonding": 3, "is_polar": false, "nearest_neighbours_Å": {"P–P": 2.15, "Si–P": 2.41}, "neighbours": {"Si": "6 P at 2.41 Å [SiP₆ octahedron, angles 86 to 94°]", "P": "1 P at 2.15 Å and 3 Si at 2.41 Å"}, "lowest_mixture_of_other_formulas": [{"formula": "SiP", "space_group": "Cmc2_1", "share_of_atoms": 0.667, "formation_energy_eV_per_atom": -0.182, "structure_is_from": "the Materials Project"}, {"formula": "P", "space_group": "P2/c", "share_of_atoms": 0.333, "formation_energy_eV_per_atom": -0.02, "lies_below_the_elements_reference": true}], "energy_above_that_mixture_meV_per_atom": -16}, "measured": ["Measured at an unlisted temperature: a = 5.691 Å (Zeitschrift für Kristallographie 167, 1, 1984; COD 8104412). The relaxed volume is 1.8% larger. In the measured cell, the relaxed fractional coordinates put every atom within 0.01 Å of its measured place.", "Measured on SiP2 (phase not stated): band gap 2.0 eV.", "Measured: volume 15.36 Å³/atom (diffraction)."], "notes_on_the_results": {"notes": ["Through its 6 P, Si shares corners with 12 Si (Si–P–Si 114°).", "The crystal lies 14 meV per atom above another structure of this formula, one from the Materials Project in space group Pbam, whose strongest bonds, judged by their lengths, form layers. That structure has a formation energy of −0.158 eV per atom and 22.0 Å³ per atom, and is listed with 24 atoms in its primitive cell. On its own mesh of k-points, that structure's gap is 1.5 eV in r²SCAN. The Materials Project or the COD lists a sample in that space group.", "The relaxed crystal is itself among the listed phases, one from the Materials Project, and the Materials Project or the COD lists a sample in its space group.", "No moments survive from a start with parallel spins.", "It has no gap, as the valence and conduction bands overlap, by at least 0.62 eV."]}, "run_times": {"relaxation_and_ground_state": ["r²SCAN single point, 4 runs (12 atoms): from 4 s (54 k-points, spin-polarised) to 6 s (250 k-points, spin-polarised, light settings) on 4 vCPUs (AMD EPYC), summing to 20 s.", "r²SCAN relaxation (12 atoms, 250 k-points, 5 steps): 5 s on 16 vCPUs (AMD EPYC).", "r²SCAN single point with band energies, 2 runs (12 atoms, 250 k-points): 5 s (bands at 9 k-points) and 9 s (bands at 69 k-points) on 4 vCPUs (AMD EPYC).", "r²SCAN single point with band energies (12 atoms, 250 k-points, bands at 249 k-points): 9 s on 16 vCPUs (AMD EPYC).", "Together these used 6.0 vCPU-minutes."]}}